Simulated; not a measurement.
{"formula": "Ge(SeO3)2", "space_group": "P2_1/c", "property": "point defect", "of": {"defect": "Ga on Ge's site"}, "method": {"name": "r²SCAN supercell at one k-point, searched from several starting structures in PBEsol, corrected for its size, and set against HSE06's band edges", "program": "VASP 6.6.1, with our DFT code for the band edges and the permittivity, and pydefect 0.10.1 for the correction", "known_error": "Twenty-four acceptors' levels were 0.26 eV from measured ones on average, and mostly too deep, and localised holes were up to 0.8 eV too deep; formation energies were 0.5 eV off for Schottky and Frenkel pairs, nearly all in halides, and a like calculation of neutral oxygen vacancies was 0.8 eV off."}, "notes": ["Charges from +3 to −1 were calculated, in a supercell of 72 atoms whose images lie 10.1 Å apart. There, at one mean-value k-point, away from Γ, VASP relaxed 17 defect structures with PBEsol, and then, with r²SCAN, the best at each charge that the defect held. A relaxation stops, often at its first step in the second functional, once it is predicted to gain under 4 meV more in the first or 8 meV in the second, and that gain is counted. One that runs out of steps may have up to 50 meV left. The size correction (after Kumagai and Oba) uses a static permittivity of 6.4 to 8.9 by axis.", "No charge more negative than −1 was calculated, so any level at which this Ga takes electrons into its own s shell is missing. Only the nearest neighbours are listed, so longer bonds may be left out. HSE06 often makes so wide a gap too narrow, by a few tenths of an eV or, in the widest, by over 2 eV, so levels may lie further from one edge or both than is given, and one just inside the true gap may be missed. The edges' error also passes into the formation energies of charged states, and of those with a shallow or localised carrier.", "The remaining notes are on the crystal's structure and ground state.", "The gap in r²SCAN is typically 20 to 30% too narrow, by our tests."], "caution": "Some of these results are doubtful; see the notes after them.", "structure": {"cell": {"a": 5.067, "b": 6.879, "c": 8.83, "beta": 124.1}, "sites": [["Ge", "2a", 0, 0, 0], ["Se", "4e", 0.3106, 0.1727, 0.7964], ["O", "4e", 0.1951, 0.0891, 0.242], ["O", "4e", 0.2882, 0.7128, 0.5872], ["O", "4e", 0.2839, 0.1604, 0.9828]], "relaxed_in": "r²SCAN", "starting_structure": "a calculated one from the Materials Project"}, "values": {"host_band_gap_eV": 5.83, "stable_charges": null, "transition_levels": [{"charges": "+2/+1", "above_valence_band_eV": null, "below_conduction_band_eV": null}, {"charges": "+1/0", "above_valence_band_eV": null, "below_conduction_band_eV": null}, {"charges": "0/-1", "above_valence_band_eV": 1.38, "below_conduction_band_eV": 4.45, "kind": "hole localised at the defect"}], "formation_energy_with_fermi_level_at_valence_band_top_eV": {"+2": 0.89, "+1": null, "0": 1.4, "-1": 2.77}, "formation_energy_with_fermi_level_in_mid_gap_eV": -0.14, "growth_for_these_energies": {"favours_the_defect": "most", "chemical_potentials_from_elements_at_0_K_eV": {"Ga": -3.68, "Ge": -3.51}, "in_equilibrium_with": ["O₂ gas at 1000 K and 1 bar", "elemental Se", "solid Ga₂(SeO₃)₃ (structure by analogy)"]}, "unpaired_electrons": {"+2": 1, "+1": 0, "0": 1, "-1": 0}, "capture_of_a_carrier": {"charge_before": 0, "captures": "electron", "zero_phonon_line_eV": 4.45, "relaxation_energy_eV": 1.03, "mean_phonon_energy_meV": 66, "huang_rhys_factor": 15.7, "classical_barrier_to_nonradiative_capture_eV": 2.85, "emission_peak_if_radiative_eV": 3.42, "emission_width_at_300_K_eV": 0.66}}, "ground_state": {"method": "r²SCAN", "program": "our DFT code", "energy_above_hull_meV_per_atom": 0, "magnetic_order": "none"}, "notes_on_the_results": {"notes": ["Aligned by the mean electrostatic potential, HSE06's valence-band top lies 0.70 eV below r²SCAN's, and its conduction-band bottom 0.43 eV above r²SCAN's, whose gap is 4.70 eV with the supercell's settings. Unless it is said below, a deep level stays put while those edges move, so its depth changes by that edge's shift.", "The charges' crossing (+2/−1) lies 0.63 eV above the valence-band top. At the level (0/−1) the hole is localised on a single O (one with 1 Ga and 1 Se neighbours). Its energy is taken from the orbital that it empties, in the distorted cell with that orbital filled, since r²SCAN would spread it out, and moves with the valence-band top from r²SCAN to HSE06.", "At a charge of −1, it has 6 O at 1.96 Å, where Ge had 6 O at 1.89 Å. At a charge of +2, with one unpaired electron and 92% of the atoms' spin on two O, it has 6 O at 1.86 to 2.20 Å, where Ge had 6 O at 1.89 Å, and lies 0.4 Å off the site, and 2 Se atoms have moved 0.7 to 0.8 Å away from the defect's site, and two O have formed a bond of 1.36 Å. At a charge of 0 the defect has the localised hole. 70% of its orbital is on one O, with 10% on another O nearby. The first O's bond to Se, of 1.68 Å, lengthens by 0.10 Å, and its bond to Ga, of 1.97 Å, lengthens by 0.13 Å.", "At a charge of +1 it or the atoms near it can rearrange, but the best such structure that was found misses being stable by 0.69 eV where it comes nearest: it has 6 O at 1.88 to 2.18 Å, where Ge had 6 O at 1.89 Å, and one O atom has moved 0.9 Å off its site, and two O have formed a bond of 1.52 Å.", "At a charge of 0 the defect can capture an electron from the conduction-band bottom, which frees 4.45 eV. The atoms then move, by 2.4 amu^½ Å in mass-weighted distance, and give 1.03 eV to phonons, so the emission peaks at 3.42 eV. Of that relaxation, 0.30 eV is the correction for the cell's size, mostly for the ions' polarisation beyond it. The motion and its forces are only those within the cell. By the forces that set off that motion, the phonons' mean energy is 66 meV, and so the Huang–Rhys factor is 16. That makes the band 0.61 eV wide at half its height in the cold, and 0.66 eV at 300 K. The two states' parabolas cross 2.8 eV up, which is the classical barrier to capture without light. Any error in HSE06's gap passes into these energies. Stiff modes rule the phonons' mean energy, so the Huang–Rhys factor is a lower bound. The electron is taken from its band's edge, though by this method it first traps itself in this crystal, by 0.71 eV, which would lower the zero-phonon line by as much. In our tests in GaN, this method's emission peaks were 0.15 to 0.9 eV too low.", "The closed shell at a charge of +1 came out unstable beside a stable open one, from whose structure it wasn't started. So a lower form or spin of it may have been missed, and its energy and levels aren't settled. By this method a hole also traps itself in the perfect crystal, by 0.59 eV, so no more than the rest of its depth binds it to the defect.", "These numbers aren't settled, and are only for information. The charges that came out stable are +2, 0 and −1. With the Fermi level at the valence-band top, the formation energy came out at 1.84 eV at a charge of +1. Counted from the valence-band top, the runs put the level (+2/0) at 0.25 eV.", "O₂ is taken as no richer than at 1000 K and 1 bar, and all else is at 0 K. With the Fermi level less than 3.05 eV below the conduction-band bottom its energy is below zero, so it would form until it had pushed the Fermi level back."]}, "run_times": {"this_property": ["Our DFT code, r²SCAN single point (18 atoms, 40 k-points): 8 s on 4 vCPUs (AMD EPYC).", "Our DFT code, HSE06 single point with band energies (18 atoms, 24 k-points, bands at 5 k-points): 74 s on 16 vCPUs (AMD EPYC).", "Our DFT code, r²SCAN single point with band energies (18 atoms, 72 k-points, bands at 4 k-points): 12 s on 4 vCPUs (AMD EPYC).", "Our DFT code, r²SCAN DFPT Γ-point phonons, permittivity and Born charges with their ground state (18 atoms, 40 k-points, further k-points of its own for the field's response): 30 s on 16 vCPUs (AMD EPYC).", "pydefect, finite-size charge corrections, 26 runs: 2 to 5 s each on 4 vCPUs, summing to 88 s.", "Its runs, timed or not, include those on the perfect crystal, and any on an element, but not those behind its hull of competing phases."]}}